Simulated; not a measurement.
{"formula": "Ti3Nb2MoB4", "space_group": "Amm2", "property": "optical response and colour of a metal", "method": {"name": "r²SCAN", "program": "dft", "known_error": "In our tests on 21 metals, its reflectance near 633 nm missed the measured one by 4 percentage points in the median, but by 19 to 28 in copper, TiN and AuAl₂, and in an earlier test by 38 in VN."}, "notes": ["The spectrum is that of independent particles, without local fields or spin–orbit coupling. The free electrons' damping isn't calculated, but taken as 0.1 eV. The transitions between bands are smeared by 0.1 eV, and their lifetimes, which would smooth peaks and dips, are left out.", "A reflectance is a flat surface's at normal incidence, and the colour is that of its mirror reflection in daylight. They and ε are means over polarisations. The film is free-standing and has that mean ε, and the sunlight is AM1.5G. The sphere is far smaller than the wavelength, and a value for a range is a mean over photon energy.", "The lowest plasmon is taken as the first energy at which ε₁ rises through zero with an ε₂ under 2, or under 5 if that zero is sharp. The strongest peak of energy loss can lie far higher. Over 8 eV ε₁ often grazes zero, so the plasmon can be many eV wide, and another zero could have counted. Its energy hasn't been tested against measurement."], "values": {"unscreened_plasma_energy_of_free_electrons_eV": 3.9, "least_unscreened_plasma_energy_over_polarisations_eV": 3.38, "polarisation_of_plasmon_and_onset": "along a", "lowest_plasmon_eV": 21.75, "interband_onset_eV": null, "reflectance_percent": {"450 nm": 49, "550 nm": 55, "633 nm": 55, "650 nm": 55}, "permittivity_at_633_nm": {"ε1": 5.8, "ε2": 27}, "interband_ε2": {"0.5 eV": 58, "0.75 eV": 37, "1 eV": 29, "1.25 eV": 23, "1.5 eV": 24, "2 eV": 26, "3 eV": 16, "5 eV": 12}, "colour_CIELAB": {"L*": 79, "a*": -1, "b*": 4, "C*": 5}, "sunlight_absorbed_by_an_opaque_piece_percent": 44, "daylight_through_a_10_nm_film_percent": 19, "width_of_hyperbolic_range_eV": 0.0, "absorption_of_a_small_sphere_in_water_um2_per_um3": {"400 to 700 nm": 12, "700 to 1350 nm": 4.9}, "mean_interband_ε2_from_800_to_2500_nm": 31}, "structure": {"cell": {"a": 3.219, "b": 8.599, "c": 8.56}, "sites": [["Ti", "2a", 0, 0, 0], ["Ti", "4e", 0.5, 0.2478, 0.4251], ["Nb", "4d", 0, 0.1797, 0.6754], ["Mo", "2a", 0, 0, 0.355], ["B", "2b", 0.5, 0, 0.5673], ["B", "2b", 0.5, 0, 0.7828], ["B", "4e", 0.5, 0.104, 0.1787]], "relaxed_in": "r²SCAN", "starting_structure": "a calculated one, made by putting other elements into a structure from the Materials Project or the Crystallography Open Database and relaxing it with the learned potential PET-OMat"}, "ground_state": {"method": "r²SCAN", "program": "dft", "energy_above_hull_meV_per_atom": 32, "magnetic_order": "none"}, "notes_on_the_results": {"notes": ["The free electrons' plasma energy is 3.90 eV (4.7 along a, 3.4 along b and 3.5 along c). The plasmon is given for light polarised along a, where the crystal conducts best. That polarisation's ε₁ first rises through zero at 1.30 eV, but with an ε₂ of 18 that is too damped to count as a plasmon. The lowest zero that is sharp, or has little loss, is the plasmon at 21.75 eV.", "For light polarised along a, the ε₂ of the transitions between bands is already over 1 at 0.3 eV, the lowest energy that is looked at, so no onset is given. A clear window, in which it stays under 1 just above the plasmon, is looked for only where the plasmon lies under 5 eV.", "At 633 nm, depending on the polarisation, it reflects 51% along a, 55% along b and 59% along c, a contrast of 8 points.", "The absorption of a small sphere of it in water has no strong, clear peak between 0.5 and 5 eV, but rises to 43 μm² per μm³ by 5 eV. The sphere's plasmon needs ε₁ near −3.5 and a small ε₂.", "From 2.06 eV to 2.55 eV, ε₁ is negative for one polarisation and positive for another, and that is the widest of several such stretches. But to count as hyperbolic it has to be larger in size than ε₂ in both, and no such range is 0.05 eV wide. Within that stretch it comes nearest at 2.20 eV, where ε is 4.5 + 23i along a, 3.7 + 25i along b and −1.6 + 23i along c."]}, "run_times": {"this_property": ["r²SCAN single point with independent-particle optics (10 atoms, 512 k-points, 115 bands, k·p interpolation between the k-points): 2.8 min on 4 vCPUs (AMD EPYC)."]}}